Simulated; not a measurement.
{"formula": "Mg3Ru2CuSn3", "space_group": "P-62m", "property": "electric field gradients and quadrupole couplings", "method": {"name": "r²SCAN", "program": "dft", "known_error": "In our tests on 74 crystals, 83 quadrupole couplings of various elements lay typically 10% from the measured ones, and within 25% four times in five, though small ones can be far off."}, "notes": ["The gradients are for atoms at rest. Vzz is the tensor's principal value of largest size. A coupling is the size of eQVzz/h, for the isotope's tabulated quadrupole moment Q (Stone, IAEA, INDC(NDS)-0833, 2021).", "Spin–orbit coupling is left out, which can move the gradients at and beside Sn. In our tests it moved some heavy elements' by next to nothing, and Bi's in Bi₂Se₃ by over half."], "caution": "Some of these results are doubtful; see the notes after them.", "values": {"sites": {"Mg": {"Vzz_1e21_V_per_m2": 1.53, "asymmetry": 0.34, "isotope": "25Mg", "quadrupole_coupling_size_MHz": 7.35, "highest_NQR_line_MHz": 2.16}, "Ru": {"Vzz_1e21_V_per_m2": 6.82, "asymmetry": 0.0, "isotope": "101Ru", "quadrupole_coupling_size_MHz": 75.9, "highest_NQR_line_MHz": 22.8}, "Cu": {"Vzz_1e21_V_per_m2": 3.09, "asymmetry": 0.0, "Vzz_axis": "along c", "isotope": "63Cu", "quadrupole_coupling_size_MHz": 16.4, "highest_NQR_line_MHz": 8.21}, "Sn": {"Vzz_1e21_V_per_m2": 8.87, "asymmetry": 0.5}}}, "structure": {"cell": {"a": 7.394, "c": 3.31}, "sites": [["Mg", "3f", 0.2708, 0, 0], ["Ru", "2c", "1/3", "2/3", 0], ["Cu", "1b", 0, 0, 0.5], ["Sn", "3g", 0.6191, 0, 0.5]], "relaxed_in": "r²SCAN", "starting_structure": "a calculated one from the Alexandria database"}, "ground_state": {"method": "r²SCAN", "program": "dft", "energy_above_hull_meV_per_atom": 93, "magnetic_order": "none"}, "notes_on_the_results": {"notes": ["By Löwdin's projections, Cu's d orbitals hold 9.81 electrons, and dxy + dx²−y² − (dxz + dyz)/2 − dz² is −0.02, with z along the axis of Vzz. These counts move charge from anions to cations, so they compare only between sites with like neighbours, and to about 0.03 electron. A positive imbalance makes Vzz more positive, but uneven p orbitals, which aren't counted, often outweigh it.", "At Mg, Ru and Sn, a coarser mesh of k-points may change the gradient by up to a quarter, or by 0.04 × 10²¹ V/m² where it is small."]}, "run_times": {"this_property": ["r²SCAN single point with electric field gradients (9 atoms, 3,025 k-points): 21 s on 16 vCPUs (AMD EPYC).", "r²SCAN single point with electric field gradients (9 atoms, 1,539 k-points): 41 s on 4 vCPUs (AMD EPYC).", "r²SCAN single point (9 atoms, 735 k-points): 36 s on 4 vCPUs (AMD EPYC).", "Together these used 11 vCPU-minutes."]}}